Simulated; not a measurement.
{"formula": "InBO3", "space_group": "Pnma", "property": "refractive index and optical absorption", "method": {"name": "r²SCAN by independent particles, moved to HSE06's gap, without excitons, local fields, phonons or spin–orbit coupling", "program": "dft", "known_error": "In our tests on 54 crystals with direct gaps over 1.2 eV, it missed the refractive index measured below the gap by 3% on average, while Abbe numbers were about a quarter too high, and absorption near the edge was often only half the measured."}, "notes": ["The remaining notes are on the crystal's structure and ground state.", "The gap in r²SCAN is typically 20 to 30% too narrow, by our tests."], "values": {"refractive_index_at_long_wavelengths": 1.77, "electronic_permittivity": 3.15, "refractive_index_at_589_nm": 1.79, "refractive_index_at_589_nm_by_polarisation": {"along a": 1.77, "along b": 1.82, "along c": 1.8}, "birefringence_at_long_wavelengths": 0.046, "birefringence_at_589_nm": 0.049, "abbe_number": 54, "onset_of_direct_absorption_at_1_per_μm_eV": 5.27, "onset_above_band_gap_eV": 0.72, "onset_of_direct_absorption_at_10_per_μm_eV": 6.42, "direct_absorption_at_589_nm_per_μm": 0, "efficiency_of_an_ideal_solar_cell_0.5_μm_thick_by_direct_absorption_percent": 0.0}, "measured": ["Measured on InBO3 (R-3c): refractive index 1.8733 (at 643.8 nm, in the basal plane, minimum-deviation prism).", "Measured on InBO3 (R-3c): refractive index 1.8782 (at 589.3 nm, in the basal plane, minimum-deviation prism).", "Measured on InBO3 (R-3c): refractive index 1.7521 (along c, minimum-deviation prism).", "Measured on InBO3 (R-3c): refractive index 1.8488 (in the basal plane, minimum-deviation prism).", "Measured on InBO3 (R-3c): refractive index 1.7717 (at 643.8 nm, along c, minimum-deviation prism).", "Measured on InBO3 (R-3c): refractive index 1.7756 (at 589.3 nm, along c, minimum-deviation prism)."], "structure": {"cell": {"a": 6.068, "b": 7.857, "c": 4.53}, "sites": [["In", "4a", 0, 0, 0], ["B", "4c", 0.1304, 0.25, 0.4903], ["O", "4c", 0.04, 0.25, 0.2134], ["O", "8d", 0.1805, 0.0981, 0.6282]], "relaxed_in": "r²SCAN", "starting_structure": "a calculated one from the Alexandria database"}, "ground_state": {"method": "r²SCAN", "program": "dft", "energy_above_hull_meV_per_atom": 45, "magnetic_order": "none"}, "notes_on_the_results": {"notes": ["Every transition is moved up by 1.22 eV, which makes the least direct gap 4.68 eV, as in HSE06. The band gap in HSE06 is 4.55 eV, and without phonons nothing is absorbed between the two.", "The transition across r²SCAN's least direct gap, at Γ, is forbidden or nearly so: its Kane energy 2|p|²/m is under 0.01 eV. The first transition at that point whose mean Kane energy is 1 eV or more lies 0.78 eV higher.", "Direct absorption that is under 1 per μm, but can still matter in a thick piece, begins at the least direct gap of 4.68 eV.", "Some polarisation reaches 1 per μm at 5.10 eV, and at 5.72 eV all of them do, a spread of 0.62 eV. By axis, it is first reached at 5.72 eV along a, 5.10 eV along b and 5.34 eV along c.", "Up to 12 eV, the mean ε₂, smoothed by 0.1 eV, has a peak of 4.0 at 9.9 eV.", "The onsets share the error of HSE06's gap. In our tests on crystals other than halides to which it gave 4 to 6 eV, HSE06 missed 14 measured band gaps by 0.4 eV on average, nearly always too narrow, and 28 edges of absorption by as much, either way.", "The remaining notes are on the crystal's structure and ground state.", "The crystal lies 45 meV per atom above another structure of this formula, a measured one (COD 2010257) in space group R-3c."]}, "run_times": {"this_property": ["HSE06 single point with band energies (20 atoms, 24 k-points, bands at 5 k-points): 14 s on 16 vCPUs (AMD EPYC).", "r²SCAN single point with independent-particle optics (20 atoms, 72 k-points, 36-point k-mesh for the optics, 120 bands, k·p interpolation between the k-points): 40 s on 4 vCPUs (AMD EPYC).", "r²SCAN single point with independent-particle optics (20 atoms, 72 k-points, 1 k-point for the optics, 30 empty bands): 15 s on 4 vCPUs (AMD EPYC).", "Together these used 7.4 vCPU-minutes."]}}